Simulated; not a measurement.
{"formula": "V2Mo2Al3", "space_group": "R-3m", "property": "orbital make-up of the electronic states", "method": {"name": "r²SCAN, with Löwdin's projections of the states", "program": "our DFT code", "known_error": "In our tests on 61 crystals, our DFT code and VASP agreed within 0.05 eV on a centre and 1 point on a share nine times in ten, but another choice of orbitals often changes a share by 10 to 60% of itself, and typically moves a centre by 0.1 eV, or by 0.3 for an early metal's d and 0.7 for a metal's p."}, "notes": ["Our DFT code projects the states on free atoms' orbitals, made orthogonal by Löwdin's method, and our own script averages over energy, so counts and shares are approximate.", "A shell's centre is the mean energy of the middle 80% of its filled states, over all its element's atoms, and its marks are the means around their 10% and 90% points. Its count includes its share of the bonds, so a formally empty shell has one too.", "Energies are from the Fermi level, and states are counted down to −17 eV. A shell may have gaps between its marks, so its centre is a mean and needn't be a level. Weight in a distant band can pull a mark far out, and the centre too.", "Densities of states are of both spins, and are converged to about 5%, except beside narrow peaks and in dips. Those at the Fermi level are averaged over about 0.1 eV, so beside a steep edge they take in its tail.", "The rest of the states lies in shells that aren't named, such as most elements' outer s, or in no orbital, as between the atoms. Most metals' empty p shells aren't projected on, so their neighbours' counts and shares take in part of that weight."], "values": {"filled_shells": {"V 3d": {"electrons_per_atom": 3.9, "centre_eV": -1.51, "lower_mark_eV": -3.8, "upper_mark_eV": -0.3}, "Mo 4d": {"electrons_per_atom": 5.5, "centre_eV": -2.04, "lower_mark_eV": -4.5, "upper_mark_eV": -0.6}, "Al 3p": {"electrons_per_atom": 2.3, "centre_eV": -3.45, "lower_mark_eV": -6.8, "upper_mark_eV": -0.9}}, "states_at_the_fermi_level_per_eV_per_atom": 0.85, "mean_states_per_eV_per_atom_in_ranges_from_the_fermi_level": {"−1.5 to 0 eV": 1.0, "−0.3 to 0 eV": 0.89, "0 to 0.3 eV": 0.4, "0 to 1.5 eV": 0.52}, "shares_at_the_fermi_level_percent": {"V 3d": 49, "Mo 4d": 28, "Al 3p": 13, "the rest": 10}, "states_at_the_fermi_level_per_eV_per_atom_of_its_element": {"V 3d": 1.46, "Mo 4d": 0.84, "Al 3p": 0.25}}, "structure": {"cell": {"a": 4.34, "c": 18.604}, "sites": [["V", "6c", 0, 0, 0.286], ["Mo", "6c", 0, 0, 0.4238], ["Al", "3a", 0, 0, 0], ["Al", "6c", 0, 0, 0.1447]], "relaxed_in": "r²SCAN", "starting_structure": "a calculated one from the Alexandria database"}, "ground_state": {"method": "r²SCAN", "program": "our DFT code", "energy_above_hull_meV_per_atom": 83, "magnetic_order": "none"}, "notes_on_the_results": {"notes": ["Within 1.5 eV of the Fermi level the density of states, per eV and atom and averaged over about 0.1 eV, is highest (1.44) at −0.80 eV. It stays above half of that from −2.38 to −0.58 eV, which reaches beyond those 1.5 eV. Within 1.5 eV of the Fermi level it is lowest (0.099) at +0.35 eV."]}, "run_times": {"this_property": ["Our DFT code, r²SCAN single point with density of states (7 atoms, 10×10×10 k-mesh, 18×18×18 k-mesh for the density of states): 23 s on 16 vCPUs (Intel Xeon)."]}}